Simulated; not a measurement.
{"formula": "SrTa2V2O11", "space_group": "Cm", "property": "effective masses", "method": {"name": "r²SCAN without spin–orbit coupling or phonons, as the bare bands' conductivity masses, averaged over each edge's carriers at 300 K", "program": "The DFT code and BoltzTraP2 26.3.1"}, "notes": ["A carrier's mass is the harmonic mean over directions.", "The distance to the next band is the least at one k-point, among the states within 0.1 eV of the edge.", "Spin–orbit coupling on its heavy atoms can change the masses markedly.", "Values are capped at 50 mₑ. A heavier mass is only rough, and the interpolation's noise can make it far too light.", "The remaining notes are on the crystal's structure and ground state.", "In our tests on thirteen oxides of pentavalent V, the gap in r²SCAN was from 13% narrower than the measured one to 30% wider, and more often wider."], "caution": "Some of these results are doubtful; see the notes after them.", "structure": {"cell": {"a": 9.527, "b": 5.549, "c": 9.515, "beta": 109.22}, "sites": [["Sr", "2a", 0, 0, 0], ["Ta", "2a", 0.0858, 0, 0.3892], ["Ta", "2a", 0.8266, 0, 0.6119], ["V", "2a", 0.3655, 0, 0.1852], ["V", "2a", 0.5732, 0, 0.8155], ["O", "2a", 0.2313, 0, 0.2701], ["O", "2a", 0.2725, 0, 1.0066], ["O", "2a", 0.5996, 0, -0.0059], ["O", "2a", 0.746, 0, 0.7882], ["O", "2a", 0.9288, 0, 0.4705], ["O", "4b", 0.1932, 0.2504, 0.5154], ["O", "4b", 0.4742, 0.2597, 0.2267], ["O", "4b", 0.4739, 0.2594, 0.7453]], "relaxed_in": "r²SCAN", "starting_structure": "a calculated one from the Open Quantum Materials Database"}, "values": {"electron_mass_mₑ": 1.4, "electron_masses_by_direction_mₑ": {"along b": 0.85, "at 5° from a": 1.4, "at 5° from the normal to the ab plane": 3.4}, "electron_density_of_states_mass_mₑ": 1.5, "effective_density_of_conduction_states_at_300_K_per_cm3": 4.5e+19, "conduction_bottom_at": "Γ", "distance_to_the_next_conduction_band_eV": 0.03, "hole_mass_mₑ": 3.2, "hole_masses_by_direction_mₑ": {"along b": 1.6, "along a": 3.4, "normal to the ab plane": "over 50"}, "hole_density_of_states_mass_mₑ": 4.5, "effective_density_of_valence_states_at_300_K_per_cm3": 2.4e+20, "valence_top_at": "Γ", "distance_to_the_next_valence_band_eV": 0.07}, "ground_state": {"method": "r²SCAN", "program": "dft", "energy_above_hull_meV_per_atom": 0, "magnetic_order": "none"}, "notes_on_the_results": {"notes": ["Holes, whose edge lies at Γ: 1.60 mₑ along b, 3.43 along a and 69 normal to the ab plane, with a harmonic mean of 3.22. Their density-of-states mass, with all bands and valleys, is 4.46 mₑ. At the edge's own wavevector, the next band lies 0.16 eV lower. Among the states within 0.1 eV of the edge, that vertical distance falls to about 0.07 eV."], "on_the_method": {"known_error": "We have no test on bands as narrow as its holes', whose masses depend strongly on the functional, and whose real carriers often hop as small polarons, while in our tests the electrons' masses of 12 semiconductors were 8% off HSE06's."}}, "run_times": {"this_property": ["r²SCAN single point with band energies, 5 runs (16 atoms, 32 k-points): from 15 s (bands at 78 k-points) to 57 s (bands at 279 k-points) on 16 vCPUs, summing to 3.6 min.", "BoltzTraP2, band interpolation and Boltzmann transport (16 atoms, 7 bands, 598 irreducible k-points): 7 s on 4 vCPUs (Intel Xeon).", "Together these used 58 vCPU-minutes."]}}